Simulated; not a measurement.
{"material": "amorphous SiO₂/largely crystalline HfO₂ with an oxide layer of 75% Lu and 25% Sr", "family": "dipole layers between amorphous silica and largely crystalline hafnia", "design": {"dopant": "Lu", "codopant": "Sr", "share": 25}, "added_cations_1e14_per_cm2": {"Lu": 5.44, "Sr": 1.81}, "method": "Learned potentials made this structure. NEP89 quenched the two films, and PET-MAD relaxed them, and then, with every mass set to 25 u, melted the middle of the stack at 5000 K, held it at 3200 K for 4.5 ps, cooled it to 1400 K in 9 ps and then to 100 K, and relaxed it. r²SCAN at 500 eV (PAW, Γ point, dipole correction) then relaxed it for up to 12 steps, towards 0.12 eV/Å. Atoms tagged 0 stayed where the potentials put them, and those tagged 2 moved as one body. The undoped stacks' and crystalline oxides' values were calculated beforehand in the DFT code, with the same PAW files. A threshold shift is the vacuum step of a blank, which is the same stack with a layer of HfO₂, less this stack's.", "check_against_measurements": "This method missed its check: for six elements, differences between mean shifts were 0.32 V off, where 0.25 was allowed and predicting no change gives 0.44. That supports a large change's direction, and not its size. The other quantities are unchecked. No measured shift was compared for Lu. Measured with Sr alone, in other stacks: the most negative of five caps of unknown dose (Kirsch et al., Applied Physics Letters, 2008), whose shifts were 0.25 to 0.6 V in size (Sivasubramani et al., VLSI Symposium 2007).", "limits": "There is no silicon channel, gate metal or fixed charge, and the layer was put at the interface by hand. The potentials have no explicit long-range electrostatics. PET-MAD's energies favour large dipoles more than r²SCAN's do, so it probably exaggerates differences between layers. The slab's free faces can set its gap. The melt's height is fixed by an assumed volume for each oxide, which the added thickness mostly repeats.", "note": "This is one small glass. Its step scatters from glass to glass by 0.6 to 1.2 V, depending on the layer, so only the mean of many is a prediction. A state's shares are as the DFT code divides it among the atoms, and another division would give other shares.", "zero_of_the_shifts": "The blank only adds HfO₂ to HfO₂, which should shift nothing, yet its vacuum step lies 0.26 ± 0.05 V from that of the stack with no layer, for an unknown cause. So the zero of these shifts is unsure by about that much, and those from the blank were mostly more negative than the measured ones.", "threshold_shift_of_all_cells_V": {"mean": -0.418, "standard_error": 0.079, "cells": 126, "mean_from_the_stack_with_no_layer": -0.154}, "r2SCAN": {"vacuum_step_hafnia_less_silica_eV": 0.491, "slab_gap_eV": 4.241, "highest_filled_state_shares": {"Si": 0.0, "O": 0.95, "Hf": 0.05, "Lu": 0.0, "Sr": 0.0}, "lowest_empty_state_shares": {"Si": 0.01, "O": 0.45, "Hf": 0.5, "Lu": 0.03, "Sr": 0.0}, "threshold_shift_V": -0.888, "largest_force_left_eV_per_angstrom": 0.102, "dopants": {"Lu": {"effective_coordination_number": 5.07, "oxygen_bond_angstrom": 2.202, "share_of_its_oxygens_on_Si": 0.65, "share_of_its_oxygens_on_Hf": 0.42}, "Sr": {"effective_coordination_number": 6.03, "oxygen_bond_angstrom": 2.569, "share_of_its_oxygens_on_Si": 0.71, "share_of_its_oxygens_on_Hf": 0.43}}, "Si_O_Si_bridges": 39, "oxygens_on_one_Si": 19, "O_O_bonds": 0}, "structure_from_the_learned_potentials": {"cell_angstrom": [10.5, 10.5, 30.0], "elements": "Si O O Si Si Si Si O O Si Si O Si O O O O O O Si O O Si O O O O Si O Si O Si O O O O O O Si O O O Si O Si O Si Si O Si O Si Si O O Si O O O O O O O Si O Si O O O O O O O O O O Hf O O O O O O Hf Hf O Hf Hf Hf Hf O Hf O O Hf Hf Hf O O O O O O Hf Hf O O O O O O O Hf O O Hf O O O O O Hf O Hf O O O O O O O Hf O Hf O Hf Hf O O O Hf O Hf Hf Lu O Lu O O O Lu O Lu O Sr Lu Lu O O O Sr O O", "tags": "1110011111001010100011011001101010001010101110000111001010011011011101011112112112111111121112112111212211211121221112212111221212211211211122111111111111111111111", "positions_angstrom": [[3.065, 6.812, 15.188], [4.372, 3.865, 12.737], [0.25, 3.936, 15.344], [3.596, 3.694, 6.624], [5.059, 10.08, 8.444], [5.93, 1.084, 14.731], [4.521, 4.746, 14.09], [7.098, 7.41, 13.788], [5.314, 1.602, 13.358], [7.554, 9.311, 15.701], [6.963, 6.134, 8.212], [6.933, 4.547, 8.502], [8.887, 0.051, 11.059], [4.485, 0.013, 5.234], [6.095, 5.161, 14.401], [4.47, 0.942, 7.748], [9.24, 4.469, 17.259], [0.477, 1.61, 7.891], [4.698, 9.013, 7.296], [1.615, 8.083, 7.083], [3.977, 4.02, 15.435], [10.326, 5.9, 9.344], [4.222, 6.594, 6.577], [9.974, 0.065, 12.329], [8.22, 1.549, 11.146], [10.227, 4.294, 7.234], [6.672, 10.283, 8.611], [3.636, 10.413, 11.169], [2.556, 2.037, 13.314], [5.058, 1.201, 6.231], [6.705, 10.183, 14.392], [3.952, 9.093, 5.833], [9.912, 0.055, 9.746], [4.401, 7.62, 5.297], [2.312, 8.982, 5.874], [0.42, 6.954, 7.011], [4.56, 2.761, 17.998], [8.428, 6.353, 7.509], [5.447, 4.027, 9.156], [5.656, 6.439, 7.32], [8.677, 5.23, 13.931], [4.059, 3.789, 8.172], [4.002, 2.277, 12.682], [3.857, 1.574, 11.184], [7.879, 2.706, 10.058], [4.502, 2.638, 5.78], [7.608, 0.792, 7.712], [0.862, 3.185, 7.708], [8.03, 2.126, 8.583], [5.936, 6.301, 10.83], [4.147, 9.73, 12.545], [0.144, 4.526, 10.134], [9.959, 5.845, 7.75], [2.048, 3.235, 6.608], [7.799, 9.445, 11.286], [10.395, 0.1, 8.145], [6.857, 6.925, 9.609], [1.39, 3.783, 9.135], [3.802, 5.15, 5.976], [4.401, 9.817, 9.871], [2.052, 10.128, 11.201], [8.996, 0.065, 7.283], [4.221, 6.596, 16.307], [7.286, 5.859, 13.415], [0.916, 9.347, 7.884], [9.901, 0.262, 13.969], [6.234, 2.959, 10.164], [5.158, 7.424, 11.591], [6.688, 1.162, 6.396], [4.934, 5.221, 10.113], [2.917, 7.122, 7.492], [6.971, 5.518, 11.857], [6.986, 0.654, 19.343], [4.15, 2.412, 20.575], [6.084, 8.572, 16.162], [6.841, 0.179, 24.766], [8.947, 2.839, 15.954], [1.603, 0.765, 20.384], [8.771, 5.955, 23.126], [7.017, 4.334, 20.108], [0.524, 7.507, 13.602], [10.035, 3.915, 22.384], [10.175, 9.423, 17.652], [8.628, 3.953, 19.151], [9.494, 7.542, 18.946], [9.261, 7.481, 21.029], [1.236, 9.803, 18.88], [0.758, 4.998, 17.069], [0.353, 2.294, 21.425], [5.369, 5.756, 23.635], [9.988, 5.45, 19.753], [5.636, 2.24, 21.91], [2.516, 8.551, 18.008], [3.682, 9.347, 23.594], [2.796, 2.112, 18.961], [10.413, 5.853, 21.801], [7.708, 7.534, 22.42], [4.026, 10.208, 20.944], [6.879, 2.162, 15.507], [4.824, 0.002, 18.341], [6.754, 4.757, 24.61], [7.622, 10.45, 16.921], [0.474, 7.456, 22.89], [5.601, 9.798, 23.575], [6.077, 6.176, 19.834], [0.015, 6.85, 17.402], [7.515, 2.622, 22.676], [1.66, 3.387, 20.13], [2.4, 5.781, 18.11], [6.302, 6.019, 21.897], [2.093, 2.418, 22.51], [6.747, 8.138, 20.71], [2.846, 0.49, 22.338], [6.167, 7.826, 23.746], [9.679, 9.855, 19.926], [3.0, 7.182, 19.462], [7.772, 2.527, 17.834], [6.487, 0.211, 21.958], [4.727, 4.042, 22.612], [4.821, 0.721, 15.875], [3.615, 6.487, 24.138], [3.101, 4.122, 21.419], [3.638, 7.538, 21.317], [8.879, 0.658, 18.457], [8.65, 9.213, 23.037], [9.994, 0.747, 22.481], [2.206, 0.661, 17.738], [9.006, 2.342, 24.715], [4.889, 7.854, 18.942], [1.942, 5.581, 22.103], [4.562, 1.233, 23.162], [3.985, 4.674, 17.4], [5.812, 5.273, 17.855], [8.284, 0.871, 23.596], [4.086, 5.288, 19.941], [10.287, 9.207, 21.843], [8.408, 3.998, 23.811], [9.515, 2.257, 19.82], [1.115, 8.064, 20.076], [10.009, 1.613, 17.009], [2.565, 7.614, 22.893], [1.56, 9.545, 22.642], [5.657, 9.687, 20.029], [6.016, 1.442, 17.555], [4.174, 9.181, 16.819], [1.623, 6.096, 15.497], [6.696, 6.592, 16.434], [2.884, 8.415, 15.028], [9.003, 9.682, 14.767], [2.11, 3.418, 17.508], [1.968, 9.011, 13.098], [9.214, 3.684, 10.181], [0.261, 5.383, 13.625], [7.71, 6.793, 18.586], [1.113, 1.874, 11.337], [6.226, 8.914, 12.559], [10.494, 8.257, 15.694], [0.887, 10.258, 14.467], [9.585, 1.793, 14.271], [3.596, 6.084, 13.819], [1.821, 1.894, 15.591], [8.405, 7.912, 16.149], [0.672, 4.543, 11.643]]}, "structure_after_r2SCAN": {"cell_angstrom": [10.5, 10.5, 30.0], "elements": "Si O O Si Si Si Si O O Si Si O Si O O O O O O Si O O Si O O O O Si O Si O Si O O O O O O Si O O O Si O Si O Si Si O Si O Si Si O O Si O O O O O O O Si O Si O O O O O O O O O O Hf O O O O O O Hf Hf O Hf Hf Hf Hf O Hf O O Hf Hf Hf O O O O O O Hf Hf O O O O O O O Hf O O Hf O O O O O Hf O Hf O O O O O O O Hf O Hf O Hf Hf O O O Hf O Hf Hf Lu O Lu O O O Lu O Lu O Sr Lu Lu O O O Sr O O", "tags": "1110011111001010100011011001101010001010101110000111001010011011011101011112112112111111121112112111212211211121221112212111221212211211211122111111111111111111111", "positions_angstrom": [[3.228, 6.841, 15.164], [4.539, 3.906, 12.715], [0.409, 3.972, 15.309], [3.596, 3.694, 6.624], [5.059, 10.08, 8.444], [6.092, 1.114, 14.678], [4.682, 4.77, 14.079], [7.244, 7.417, 13.707], [5.457, 1.624, 13.305], [7.714, 9.355, 15.666], [6.963, 6.134, 8.212], [6.933, 4.547, 8.502], [8.935, 0.054, 11.056], [4.485, 0.013, 5.234], [6.257, 5.175, 14.39], [4.47, 0.942, 7.748], [9.385, 4.52, 17.196], [0.477, 1.61, 7.891], [4.698, 9.013, 7.296], [1.615, 8.083, 7.083], [4.138, 4.043, 15.417], [10.327, 5.898, 9.342], [4.222, 6.594, 6.577], [10.033, 0.079, 12.302], [8.239, 1.538, 11.143], [10.227, 4.294, 7.234], [6.672, 10.283, 8.611], [3.705, 10.472, 11.165], [2.698, 2.121, 13.286], [5.058, 1.201, 6.231], [6.877, 10.218, 14.334], [3.952, 9.093, 5.833], [9.939, 0.066, 9.736], [4.401, 7.62, 5.297], [2.312, 8.982, 5.874], [0.42, 6.954, 7.011], [4.72, 2.798, 17.957], [8.428, 6.353, 7.509], [5.453, 4.028, 9.164], [5.656, 6.439, 7.32], [8.821, 5.239, 13.84], [4.059, 3.789, 8.172], [4.147, 2.325, 12.649], [3.97, 1.616, 11.155], [7.89, 2.698, 10.066], [4.502, 2.638, 5.78], [7.608, 0.792, 7.712], [0.862, 3.185, 7.708], [8.03, 2.126, 8.583], [5.972, 6.293, 10.836], [4.242, 9.779, 12.522], [0.152, 4.522, 10.125], [9.959, 5.845, 7.75], [2.048, 3.235, 6.608], [7.866, 9.425, 11.25], [10.395, 0.1, 8.145], [6.87, 6.924, 9.604], [1.39, 3.783, 9.135], [3.802, 5.15, 5.976], [4.407, 9.81, 9.863], [2.12, 10.204, 11.201], [8.996, 0.065, 7.283], [4.378, 6.646, 16.289], [7.415, 5.859, 13.364], [0.916, 9.347, 7.884], [10.038, 0.316, 13.933], [6.245, 2.954, 10.159], [5.215, 7.425, 11.603], [6.688, 1.162, 6.396], [4.952, 5.229, 10.114], [2.917, 7.122, 7.492], [7.03, 5.493, 11.822], [7.153, 0.708, 19.298], [4.313, 2.443, 20.53], [6.249, 8.611, 16.1], [6.999, 0.216, 24.712], [9.102, 2.882, 15.9], [1.77, 0.809, 20.336], [8.929, 5.992, 23.072], [7.181, 4.38, 20.064], [0.66, 7.532, 13.581], [10.193, 3.952, 22.33], [10.342, 9.47, 17.611], [8.773, 4.002, 19.085], [9.65, 7.571, 18.908], [9.418, 7.522, 20.982], [1.396, 9.848, 18.842], [0.919, 5.033, 17.041], [0.508, 2.336, 21.378], [5.527, 5.793, 23.581], [10.137, 5.498, 19.691], [5.788, 2.295, 21.872], [2.661, 8.595, 17.964], [3.839, 9.384, 23.54], [2.963, 2.144, 18.919], [10.569, 5.893, 21.756], [7.866, 7.571, 22.366], [4.183, 10.227, 20.891], [7.053, 2.186, 15.437], [4.982, 0.052, 18.302], [6.911, 4.794, 24.555], [7.77, 10.481, 16.895], [0.631, 7.493, 22.836], [5.759, 9.835, 23.521], [6.221, 6.217, 19.794], [0.163, 6.884, 17.352], [7.673, 2.659, 22.622], [1.825, 3.43, 20.082], [2.552, 5.825, 18.078], [6.47, 6.051, 21.841], [2.251, 2.456, 22.456], [6.905, 8.176, 20.657], [3.003, 0.527, 22.284], [6.325, 7.863, 23.692], [9.851, 9.915, 19.886], [3.147, 7.227, 19.413], [7.93, 2.574, 17.776], [6.644, 0.248, 21.904], [4.885, 4.079, 22.558], [4.988, 0.747, 15.822], [3.772, 6.524, 24.084], [3.25, 4.162, 21.371], [3.813, 7.544, 21.271], [9.04, 0.706, 18.42], [8.808, 9.25, 22.983], [10.152, 0.784, 22.427], [2.358, 0.698, 17.692], [9.164, 2.38, 24.661], [5.041, 7.896, 18.882], [2.1, 5.618, 22.049], [4.719, 1.27, 23.108], [4.155, 4.717, 17.388], [5.994, 5.285, 17.812], [8.441, 0.908, 23.542], [4.248, 5.314, 19.871], [10.447, 9.25, 21.804], [8.565, 4.035, 23.757], [9.691, 2.318, 19.75], [1.269, 8.098, 20.028], [10.154, 1.641, 16.93], [2.722, 7.651, 22.839], [1.718, 9.582, 22.588], [5.823, 9.736, 19.987], [6.177, 1.482, 17.509], [4.339, 9.209, 16.793], [1.801, 6.105, 15.468], [6.868, 6.626, 16.399], [3.025, 8.443, 14.989], [9.166, 9.761, 14.775], [2.268, 3.457, 17.477], [2.09, 9.008, 13.068], [9.229, 3.675, 10.182], [0.41, 5.408, 13.612], [7.858, 6.856, 18.528], [1.162, 1.926, 11.429], [6.308, 8.928, 12.546], [10.657, 8.316, 15.694], [1.037, 10.316, 14.392], [9.762, 1.863, 14.188], [3.776, 6.119, 13.802], [1.983, 1.934, 15.568], [8.568, 7.95, 16.085], [0.721, 4.56, 11.617]]}, "run_times": ["melt and quench of 2 cells with the learned potential PET-MAD, 64 runs (163 atoms): 2,035 to 5,457 s each on 4 vCPUs (AMD EPYC, Intel Xeon).", "r²SCAN relaxation, 127 runs (163 atoms): 138 to 1,285 s each on 16 vCPUs (AMD EPYC, Intel Xeon).", "HSE06 single point, 4 runs (163 atoms): 678 to 1,212 s each on 16 vCPUs (Intel Xeon)."]}